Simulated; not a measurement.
{"formula": "NbRhGa2", "space_group": "P4/mmm", "property": "orbital make-up of the electronic states", "method": {"name": "r²SCAN, with Löwdin's projections of the states", "program": "our DFT code", "known_error": "In our tests on 61 crystals, our DFT code and VASP agreed within 0.05 eV on a centre and 1 point on a share nine times in ten, but another choice of orbitals often changes a share by 10 to 60% of itself, and typically moves a centre by 0.1 eV, or by 0.3 for an early metal's d and 0.7 for a metal's p."}, "notes": ["Our DFT code projects the states on free atoms' orbitals, made orthogonal by Löwdin's method, and our own script averages over energy, so counts and shares are approximate.", "A shell's centre is the mean energy of the middle 80% of its filled states, over all its element's atoms, and its marks are the means around their 10% and 90% points. Its count includes its share of the bonds, so a formally empty shell has one too.", "Energies are from the Fermi level, and states are counted down to −12 eV, or −17 for Nb 4d, Ga 4s and Ga 4p. A shell may have gaps between its marks, so its centre is a mean and needn't be a level. Weight in a distant band can pull a mark far out, and the centre too.", "Densities of states are of both spins, and are converged to about 5%, except beside narrow peaks and in dips. Those at the Fermi level are averaged over about 0.1 eV, so beside a steep edge they take in its tail.", "The rest of the states lies in shells that aren't named, such as most elements' outer s, or in no orbital, as between the atoms. Most metals' empty p shells aren't projected on, so their neighbours' counts and shares take in part of that weight."], "values": {"filled_shells": {"Nb 4d": {"electrons_per_atom": 4.3, "centre_eV": -2.42, "lower_mark_eV": -5.9, "upper_mark_eV": -0.7}, "Rh 4d": {"electrons_per_atom": 8.4, "centre_eV": -3.04, "lower_mark_eV": -5.6, "upper_mark_eV": -1.3}, "Ga 4s": {"electrons_per_atom": 1.0, "centre_eV": -7.73, "lower_mark_eV": -9.9, "upper_mark_eV": -4.1}, "Ga 4p": {"electrons_per_atom": 2.1, "centre_eV": -4.1, "lower_mark_eV": -8.2, "upper_mark_eV": -1.3}}, "states_at_the_fermi_level_per_eV_per_atom": 0.39, "mean_states_per_eV_per_atom_in_ranges_from_the_fermi_level": {"−1.5 to 0 eV": 0.5, "−0.3 to 0 eV": 0.36, "0 to 0.3 eV": 0.42, "0 to 1.5 eV": 0.6}, "shares_at_the_fermi_level_percent": {"Nb 4d": 42, "Rh 4d": 31, "Ga 4p": 19, "Ga 4s": 3, "the rest": 4}, "states_at_the_fermi_level_per_eV_per_atom_of_its_element": {"Nb 4d": 0.65, "Rh 4d": 0.49, "Ga 4s": 0.027, "Ga 4p": 0.15}}, "structure": {"cell": {"a": 2.964, "c": 6.8}, "sites": [["Nb", "1a", 0, 0, 0], ["Rh", "1b", 0, 0, 0.5], ["Ga", "2h", 0.5, 0.5, 0.2778]], "relaxed_in": "r²SCAN", "starting_structure": "a calculated one from the Alexandria database"}, "ground_state": {"method": "r²SCAN", "program": "our DFT code", "energy_above_hull_meV_per_atom": 72, "magnetic_order": "none"}, "notes_on_the_results": {"notes": ["Within 1.5 eV of the Fermi level the density of states, per eV and atom and averaged over about 0.1 eV, is highest (0.95) at +1.15 eV. Within 1.5 eV of the Fermi level it is lowest (0.32) at −0.30 eV."]}, "run_times": {"this_property": ["Our DFT code, r²SCAN single point with density of states (4 atoms, 864 k-points, 4,840-point k-mesh for the density of states): 34 s on 4 vCPUs (Intel Xeon)."]}}